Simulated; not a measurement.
{"formula": "MgO", "space_group": "Fm-3m", "property": "the cohesive energy", "method": {"name": "diffusion Monte Carlo on cohesion, starting from the crystal as relaxed in r²SCAN", "program": "QMCPACK 4.4.0; Quantum ESPRESSO 7.5", "as_run": ["QMCPACK calculated the energy by diffusion Monte Carlo, with the nodes of LDA's orbitals, for the structure that r²SCAN relaxed, and moved no atom."], "by_quantity": ["cohesive energy: diffusion Monte Carlo"], "in_general": "Fixed-node diffusion Monte Carlo on LDA's orbitals with ccECP pseudopotentials, extrapolated from two supercells and two time steps, without vibrations or spin–orbit coupling. In our tests this set-up missed twelve simple crystals' measurements without zero-point energy (Goldzak et al., 2022) by 0.05 eV per atom on average and 0.12 at most. r²SCAN's average was 0.06. This set-up missed some compounds of Ti or later groups' metals by up to 0.8. Quantum ESPRESSO gives the crystal's orbitals and size corrections, and QMCPACK its energy. The free atoms are QMCPACK's on PySCF's orbitals, or PySCF's alone for H, Li, Be, Na and Mg. Our own scripts extrapolate the energies.", "caveats": ["The error is that of the walks' statistics and of the extrapolation from two supercells to an endless crystal, with an allowance for the fixed nodes and the pseudopotentials. That allowance, 0.06 eV per atom, mostly cancels between two forms of one formula. But a run scatters by about 0.02, or about its statistical error where that is larger, and such scatter doesn't cancel."]}, "notes": ["QMCPACK calculated the energy by diffusion Monte Carlo, with the nodes of LDA's orbitals, for the structure that r²SCAN relaxed, and moved no atom.", "The error is that of the walks' statistics and of the extrapolation from two supercells to an endless crystal, with an allowance for the fixed nodes and the pseudopotentials. That allowance, 0.06 eV per atom, mostly cancels between two forms of one formula. But a run scatters by about 0.02, or about its statistical error where that is larger, and such scatter doesn't cancel. The statistical error is a chosen aim, which longer walks would lower."], "structure": {"cell": {"a": 4.204}, "sites": [["Mg", "4a", 0, 0, 0], ["O", "4b", 0.5, 0.5, 0.5]], "relaxed_in": "r²SCAN", "starting_structure": "a measured one from the Crystallography Open Database"}, "values": {"cohesive_energy_by_diffusion_Monte_Carlo_in_eV_per_atom": 5.14, "correction_by_diffusion_Monte_Carlo_to_the_cohesive_energy_in_eV_per_atom": -0.11}, "notes_on_the_results": {"notes": ["Cohesive energy by diffusion Monte Carlo: 5.14 ± 0.07 eV per atom, from free atoms with the same pseudopotentials, without zero-point motion.", "r²SCAN itself gives 5.25 eV per atom, so the correction by diffusion Monte Carlo is −0.11 ± 0.07.", "The walks were in supercells of 16 and 60 atoms at a time step of 0.025 Ha⁻¹, and in the smaller at 0.05 too. Their cohesive energies were first corrected in LDA, by +0.005 and −0.009 eV per atom for their k-points, and by −0.429 and −0.114 for their size, after Kwee, Zhang and Krakauer (2008). The extrapolation to an endless crystal then changes the larger's by +0.018, and that to no time step by −0.044. The walks' statistics alone give an error of 0.016. In our tests this set-up bound four binary compounds of Mg or Al too weakly, by 0.05 to 0.12 eV per atom, so the cohesive energy of MgO may be too low by about that much."], "on_the_method": {"caveats": ["The walks' statistics alone give an error of 0.016. In our tests this set-up bound four binary compounds of Mg or Al too weakly, by 0.05 to 0.12 eV per atom, so the cohesive energy of MgO may be too low by about that much."], "uncertainty_of_the_calculation": {"cohesive energy": "0.07 eV per atom"}}}, "run_times": {"this_calculation": ["Quantum ESPRESSO, LDA ground states without and with the KZK finite-size correction (2 atoms, 640 k-points, 420 Ry cutoff): 26 s on 16 vCPUs (Intel Xeon)."]}}